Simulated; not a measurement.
{"formula": "YbCdGe", "space_group": "P-62m", "property": "a calculation that gave no result", "of": {"calculation": "the Boltzmann equation for a metal", "settings": {"spin-orbit": false, "functional": "r2SCAN"}}, "method": {"name": "An attempt at harmonic phonons and their coupling to the electrons by linear response in r²SCAN, without spin–orbit coupling, and then at the Boltzmann equation", "program": "dft"}, "notes": ["The remaining notes are on the crystal's structure and ground state.", "r²SCAN binds trivalent Yb too weakly, by about 0.6 eV for each Yb atom beyond its usual error, and divalent YbCl₂ by 0.4, in our tests against measurement. It also puts Yb's filled 4f levels too high, which narrows the gap of a compound of divalent Yb or closes it."], "caution": "The crystal's structure or ground state is in some doubt; see the notes after the results.", "structure": {"cell": {"a": 7.264, "c": 4.382}, "sites": [["Yb", "3f", 0.4152, 0, 0], ["Cd", "3g", 0.7472, 0, 0.5], ["Ge", "1a", 0, 0, 0], ["Ge", "2d", "1/3", "2/3", 0.5]], "relaxed_in": "r²SCAN", "starting_structure": "a calculated one from the Materials Project"}, "ground_state": {"method": "r²SCAN", "program": "dft", "energy_above_hull_meV_per_atom": 0, "magnetic_order": "none"}, "notes_on_the_results": {"notes": ["No value is given. Its electrons' response to the phonons didn't converge. r²SCAN treats the f electrons of Yb as ordinary band electrons, which is wrong where they are nearly localised. Semilocal functionals put Yb's filled 4f levels too high, which makes metals of some of its compounds that are really insulators, and this may be one.", "The remaining notes are on the crystal's structure and ground state.", "Learned potentials relaxed some other structures of this formula and put them higher, and DFT didn't calculate them, so one may still be lower.", "The ground state's bands, in r²SCAN, touch or overlap only slightly, and that functional can close a real gap.", "Spin–orbit coupling takes the ground state's density of states at the Fermi level from 0.15 to 1.32 per eV per atom. So large a change may come from a sharp peak, and is then unreliable."]}, "run_times": {"this_calculation": ["r²SCAN single point, 2 runs (9 atoms): 13 s (96 k-points) and 33 s (539 k-points) on 4 vCPUs (Intel Xeon).", "r²SCAN relaxation (9 atoms, 225 k-points, 2 steps): 25 s on 4 vCPUs (Intel Xeon).", "r²SCAN DFPT electron–phonon coupling with its ground state, Boltzmann resistivity and Eliashberg equations, with its SCF unconverged (9 atoms, 324 k-points, 12-point q-mesh): 4.7 h on 60 vCPUs (Intel Xeon).", "Together these used 279 vCPU-hours."]}}